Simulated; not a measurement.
{"formula": "SrB4O7", "space_group": "Pmn2_1", "property": "surface energy and band edges", "of": {"face": "(0 1 0)", "termination": "2 O, with 2 B at 0.20 Å and SrO at 0.39 Å beneath it as cut"}, "method": {"name": "r²SCAN on a slab, with HSE06 for the band edges that are marked so", "program": "dft", "known_error": "In our tests on ten faces, ionisation energies were on average 0.4 eV off in HSE06 and 0.8 in r²SCAN, and up to 1.1 and 1.7 too low (MgO), and seven faces' affinities 0.3 and 0.4 eV off on average, and up to 0.9 and 1.2; the surface energy is untested."}, "notes": ["The band edges are the crystal's own, and leave out the face's states in the gap.", "The cut breaks 17.6 Sr–O (2.65 to 3.12 Å) and 8.8 B–O (1.53 Å) bonds per nm², besides 8.8 Sr–O (3.22 Å) contacts, for the two new faces together.", "The slab is bare and stoichiometric. A learned potential (PET-OMat) chose its cut and starting positions, from which r²SCAN relaxed it, with its middle held. A reconstruction may have been missed.", "The remaining notes are on the crystal's structure and ground state.", "The gap in r²SCAN is typically 20 to 30% too narrow, by our tests."], "caution": "Some of these results are doubtful; see the notes after them.", "structure": {"cell": {"a": 10.719, "b": 4.429, "c": 4.238}, "sites": [["Sr", "2a", 0, 0.2117, 0], ["B", "4b", 0.1217, 0.674, 0.4707], ["B", "4b", 0.249, 0.8218, 0.9954], ["O", "2a", 0, 0.7722, 0.5766], ["O", "4b", 0.1355, 0.7266, 0.1346], ["O", "4b", 0.1414, 0.357, 0.5421], ["O", "4b", 0.2223, 0.868, 0.6383]], "relaxed_in": "r²SCAN", "starting_structure": "a measured one from the Crystallography Open Database", "slab": {"atoms": 120, "thickness_A": 22.1, "surface_cell": {"a": 4.24, "b": 10.72, "gamma": 90.0}}}, "values": {"surface_energy_J_per_m2": 0.92, "ionisation_energy_eV": 6.99, "electron_affinity_eV": -1.02, "ionisation_energy_hse06_eV": 7.86, "electron_affinity_hse06_eV": -1.36, "gap_at_face_eV": 4.9, "filled_surface_states_above_valence_top_eV": 0.7, "empty_surface_states_below_conduction_bottom_eV": 2.41, "tensile_surface_stress_averaged_over_directions_N_per_m": -0.3, "outer_atoms_move_out_from_slab_middle_A": {"O": -0.1}}, "ground_state": {"method": "r²SCAN", "program": "dft", "energy_above_hull_meV_per_atom": 0, "magnetic_order": "none"}, "notes_on_the_results": {"notes": ["The lowest of the face's empty states lies only 1.39 eV under the vacuum level, and so may reach well outside the face.", "The face's states suggest that broken B–O bonds are left dangling, and a face that rebonds can have a far lower energy and other band edges.", "The gap is wider than any in our tests, so the band edges may be off by more than in those."]}, "run_times": {"this_property": ["The learned potential PET-OMat, first guess at the structure, which DFT may not use (24 atoms): 24 s on 4 vCPUs (Intel Xeon).", "The learned potential PET-OMat, screening and relaxations of candidate slabs, 3 runs (at most 128 atoms): from 1.9 min (1 face) to 6.8 min (13 faces) on 16 vCPUs, summing to 11 min.", "r²SCAN relaxation in a fixed cell, 8 runs (cell with vacuum): from 18 s (24 atoms, 16 k-points, 5 steps) to 71 s (120 atoms, 8 k-points, 7 steps) on 16 vCPUs (AMD EPYC), summing to 5.3 min.", "r²SCAN single point, 10 runs: from 12 s (48 atoms, 45 k-points) to 56 s (120 atoms, 10 k-points, cell with vacuum) on 16 vCPUs (AMD EPYC), summing to 5.0 min.", "r²SCAN single point, 7 runs: from 14 s (24 atoms, 75 k-points) to 53 s (72 atoms, 6 k-points, cell with vacuum) on 4 vCPUs (AMD EPYC), summing to 2.8 min.", "r²SCAN single point with band energies, 4 runs (cell with vacuum): from 71 s (48 atoms, 25 k-points, bands at 56 k-points) to 2.3 min (120 atoms, 10 k-points, bands at 21 k-points) on 16 vCPUs (AMD EPYC), summing to 7.3 min.", "r²SCAN single point with band energies, 2 runs (24 atoms, 36 k-points, bands at 1 k-point): 12 to 14 s each on 4 vCPUs (AMD EPYC).", "HSE06 single point with band energies (24 atoms, 36 k-points, bands at 3 k-points): 26 s on 16 vCPUs (AMD EPYC).", "HSE06 single point, 4 runs (cell with vacuum): from 61 s (24 atoms, 9 k-points) to 15 min (72 atoms, 6 k-points) on 16 vCPUs (AMD EPYC), summing to 31 min.", "Together these used 16 vCPU-hours.", "These runs were for 4 cuts of its faces together."]}}